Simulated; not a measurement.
{"formula": "Sc0.5Zr0.5Si", "space_group": "Cmcm", "property": "random alloy", "of": {"alloy": "Sc1-xZrxSi", "x": 0.5}, "method": {"name": "r²SCAN on a special quasirandom cell of 60 atoms, at 0 K and without the entropy of mixing", "program": "The DFT code, and icet 4.0 for the arrangement", "known_error": "We have no test on such alloys, and in our tests on eight alloys of two metals, the mixing energy missed the measured or fitted one by 17 meV per atom on average, and by 48 in Cu–Au."}, "notes": ["Neither end member was found to have moments, and the cell was calculated without spin."], "values": {"mixing_energy_meV_per_atom": 8.0, "interaction_parameter_eV_per_shared_site": 0.064, "formation_energy_eV_per_atom": -0.917, "density_g_per_cm3": 4.48, "volume_Å3_per_atom": 17.83, "volume_above_vegards_law_percent": -0.2}, "structure": {"cell": {"a": 3.868, "b": 9.913, "c": 3.719}, "sites": [[{"Sc": 0.5, "Zr": 0.5}, "4c", 0, 0.1413, 0.25], ["Si", "4c", 0, 0.4196, 0.25]], "relaxed_in": "r²SCAN", "starting_structure": "one between the relaxed ScSi and ZrSi, both begun in the structure of ScSi, which is a calculated one from the Materials Project"}, "ground_state": {"method": "r²SCAN", "program": "dft", "energy_above_hull_meV_per_atom": 8}, "notes_on_the_results": {"notes": ["The mixing energy takes the end members on the cell's own k-points, and would be 8.2 meV per atom with them on their usual meshes. In our tests on small cells of metals, the k-points left errors of up to 4 meV per atom in the mixing energy.", "The structure is the supercell's average, in ScSi's symmetry, and the atoms lie up to 0.04 Å from its sites. A learned potential took the relaxation's first steps, and DFT finished it.", "The formation energy is relative to hcp Sc (ferromagnetic in r²SCAN, unlike the real metal; the moments lower it by about 40 meV per atom), ω-Zr (lower in r²SCAN than its usual form) and diamond Si.", "Another structure of this formula, one from OQMD in space group Amm2, lies 3 meV per atom above the crystal, which counts as a tie, and has nearly the same volume."]}, "run_times": {"this_property": ["r²SCAN single point, 18 runs: from 4 s (4 atoms, 144 k-points, spin-polarised) to 28 s (4 atoms, 1,500 k-points) on 4 vCPUs, summing to 3.1 min.", "r²SCAN single point (60 atoms, 100 k-points): 2.7 min on 16 vCPUs (AMD EPYC).", "r²SCAN relaxation, 3 runs (4 atoms): from 7 s (480 k-points, 6 steps) to 33 s (2,880 k-points, 5 steps) on 4 vCPUs, summing to 52 s.", "r²SCAN relaxation, 2 runs (6 steps): 14 s (4 atoms, 3,240 k-points) and 3.3 min (60 atoms, 48 k-points) on 16 vCPUs (AMD EPYC).", "r²SCAN single point with band energies, 2 runs (4 atoms, bands at 491 k-points): 6 s (560 k-points) and 13 s (672 k-points) on 4 vCPUs (AMD EPYC).", "The learned potential PET-MAD, first guess at the structure, which DFT may not use (4 atoms): 12 s on 4 vCPUs (AMD EPYC).", "The learned potential PET-MAD, relaxations of the shaken end members, with the choice of their supercell (60 atoms): 33 s on 4 vCPUs (AMD EPYC).", "icet and the learned potential PET-MAD, search for a special quasirandom structure, and its relaxation to start DFT from (60 atoms): 39 s on 4 vCPUs (AMD EPYC).", "Together these used 2.0 vCPU-hours.", "Its runs, timed or not, include those on its pure end members."]}}